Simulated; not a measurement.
{"formula": "Ba4P2S", "space_group": "Fd-3m", "property": "spin–orbit splittings at the band edges", "method": {"name": "r²SCAN with spin–orbit coupling", "program": "dft", "known_error": "In our tests on 11 semiconductors with no atom heavier than tellurium, r²SCAN's split-off energies were typically 5% under the measured ones (in Carrier and Wei, arXiv:cond-mat/0403409), while its gaps are usually too narrow, and its spin splittings have had only one test against measurement (Sakano et al., arXiv:1205.3005)."}, "notes": ["The bands, and so the gap, were made self-consistent with spin–orbit coupling, with no atom moved.", "The crystal has an inversion, which with time reversal keeps every level twofold, so no band's spins are split.", "The remaining notes are on the crystal's structure and ground state.", "The gap in r²SCAN+rVV10 is typically 20 to 30% too narrow, by our tests."], "caution": "The crystal's structure or ground state is in some doubt; see the notes after the results.", "structure": {"origin_choice": 2, "cell": {"a": 13.28}, "sites": [["Ba", "32e", 0.2395, 0.2395, 0.2395], ["P", "16c", 0, 0, 0], ["S", "8b", 0.375, 0.375, 0.375]], "relaxed_in": "r²SCAN+rVV10", "starting_structure": "a calculated one from the Alexandria database"}, "values": {"r²SCAN_gap_without_the_coupling_eV": 1.34, "r²SCAN_gap_with_the_coupling_eV": 1.32, "valence_top_at": "Γ", "conduction_bottom_at": "Γ", "valence_spin_splitting_meV": 0, "valence_spin_splitting_coefficient_α_eV_Å": 0, "conduction_spin_splitting_meV": 0, "conduction_spin_splitting_coefficient_α_eV_Å": 0}, "ground_state": {"method": "r²SCAN+rVV10", "program": "dft", "energy_above_hull_meV_per_atom": 153, "magnetic_order": "none"}, "notes_on_the_results": {"notes": ["Without the coupling, the valence edge at Γ is a threefold level. With it, the second pair of levels there lies 5.6 meV lower than the first, and the third 5.6 meV lower. The closest fit to one threefold level has a split-off energy of 5.6 meV. That doesn't count as a value, since without the coupling another level lies only 102 meV beyond it, and may be among those pairs.", "Without the coupling, the conduction edge isn't a threefold level that lies clear of the other bands, so it gets no split-off energy.", "The remaining notes are on the crystal's structure and ground state.", "The crystal lies 153 meV per atom above another structure of this formula, one from our own calculations in space group I-42d."]}, "run_times": {"this_property": ["r²SCAN single point, 2 runs (14 atoms): 7 s (16 k-points) and 10 s (4×4×4 k-mesh) on 4 vCPUs (AMD EPYC).", "r²SCAN single point with band energies, 2 runs (14 atoms, 16 k-points): 7 s (bands at 2 k-points) and 19 s (bands at 22 k-points) on 4 vCPUs (AMD EPYC).", "r²SCAN+SOC single point with band energies (14 atoms, 16 k-points, with a search for the band edges over many further k-points): 11 s on 16 vCPUs (AMD EPYC).", "Together these used 5.8 vCPU-minutes."]}}